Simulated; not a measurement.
{"material": "amorphous SiO₂/largely crystalline HfO₂ with an oxide layer of 75% B and 25% Ti", "family": "dipole layers between amorphous silica and largely crystalline hafnia", "design": {"dopant": "B", "codopant": "Ti", "share": 25}, "added_cations_1e14_per_cm2": {"B": 5.44, "Ti": 1.81}, "method": "Learned potentials made this structure. NEP89 quenched the two films, and PET-MAD relaxed them, and then, with every mass set to 25 u, melted the middle of the stack at 5000 K, held it at 3200 K for 4.5 ps, cooled it to 1400 K in 9 ps and then to 100 K, and relaxed it. r²SCAN at 500 eV (PAW, Γ point, dipole correction) then relaxed it for up to 12 steps, towards 0.12 eV/Å. Atoms tagged 0 stayed where the potentials put them, and those tagged 2 moved as one body. The undoped stacks' and crystalline oxides' values were calculated beforehand in the DFT code, with the same PAW files. A threshold shift is the vacuum step of a blank, which is the same stack with a layer of HfO₂, less this stack's.", "check_against_measurements": "This method missed its check: for six elements, differences between mean shifts were 0.32 V off, where 0.25 was allowed and predicting no change gives 0.44. That supports a large change's direction, and not its size. The other quantities are unchecked. No measured shift was compared for B. Measured with Ti alone, in other stacks: about +0.25 V for 1 nm of its oxide (Maeng et al., Applied Physics Letters 96, 082905, 2010).", "limits": "There is no silicon channel, gate metal or fixed charge, and the layer was put at the interface by hand. The potentials have no explicit long-range electrostatics. PET-MAD's energies favour large dipoles more than r²SCAN's do, so it probably exaggerates differences between layers. The slab's free faces can set its gap. The melt's height is fixed by an assumed volume for each oxide, which the added thickness mostly repeats.", "note": "This is one small glass. Its step scatters from glass to glass by 0.6 to 1.2 V, depending on the layer, so only the mean of many is a prediction. A state's shares are as the DFT code divides it among the atoms, and another division would give other shares.", "zero_of_the_shifts": "The blank only adds HfO₂ to HfO₂, which should shift nothing, yet its vacuum step lies 0.26 ± 0.05 V from that of the stack with no layer, for an unknown cause. So the zero of these shifts is unsure by about that much, and those from the blank were mostly more negative than the measured ones. This layer's mean shift is negative from the blank and positive from the stack with no layer, so the calculation doesn't show which way it moves a threshold.", "threshold_shift_of_all_cells_V": {"mean": -0.088, "standard_error": 0.072, "cells": 128, "mean_from_the_stack_with_no_layer": 0.177}, "r2SCAN": {"vacuum_step_hafnia_less_silica_eV": -1.545, "slab_gap_eV": 4.172, "highest_filled_state_shares": {"Si": 0.0, "O": 0.95, "Hf": 0.05, "Ti": 0.0, "B": 0.0}, "lowest_empty_state_shares": {"Si": 0.01, "O": 0.23, "Hf": 0.07, "Ti": 0.69, "B": 0.01}, "threshold_shift_V": 0.127, "largest_force_left_eV_per_angstrom": 0.164, "dopants": {"B": {"effective_coordination_number": 2.98, "oxygen_bond_angstrom": 1.367, "share_of_its_oxygens_on_Si": 0.53, "share_of_its_oxygens_on_Hf": 0.41}, "Ti": {"effective_coordination_number": 3.9, "oxygen_bond_angstrom": 1.812, "share_of_its_oxygens_on_Si": 0.38, "share_of_its_oxygens_on_Hf": 0.5}}, "Si_O_Si_bridges": 38, "oxygens_on_one_Si": 20, "O_O_bonds": 0}, "structure_from_the_learned_potentials": {"cell_angstrom": [10.5, 10.5, 29.0], "elements": "Si O O Si Si Si Si O O Si Si O Si O O O O O O Si O O Si O O O O Si O Si O Si O O O O O O Si O O O Si O Si O Si Si O Si O Si Si O O Si O O O O O O O Si O Si O O O O O O O O O Hf Hf Hf O O O Hf O Hf O Hf O Hf Hf Hf O O O Hf O O Hf Hf O O Hf Hf O O O Hf O O Hf O O Hf O O O O O Hf Hf O O Hf O O Hf O O Hf Hf O O O O O O O O O O O Hf O O O Ti O O O O O B B B B O O O Ti O B O O O B O", "tags": "000110000011010101110110011001011111011101001111100011011110010010101010121212222212222122112112112121211122111211212122112212222111211211211122111111111111111111111", "positions_angstrom": [[0.76, 0.581, 6.084], [4.452, 4.374, 8.25], [8.65, 3.185, 6.973], [2.794, 3.211, 12.149], [8.503, 4.139, 10.415], [4.683, 7.5, 6.784], [5.706, 1.906, 6.177], [0.191, 9.733, 6.791], [2.17, 0.05, 5.432], [8.631, 1.666, 6.384], [6.888, 7.439, 12.744], [4.772, 6.152, 9.94], [9.533, 9.768, 7.934], [2.251, 5.632, 15.447], [4.379, 6.017, 6.171], [8.989, 5.175, 11.536], [1.183, 1.844, 7.01], [8.116, 0.774, 13.093], [8.378, 3.252, 13.985], [7.82, 8.076, 16.898], [5.341, 3.475, 5.912], [6.572, 8.812, 11.913], [4.091, 0.911, 13.608], [3.704, 10.429, 7.687], [3.813, 7.754, 8.14], [4.21, 8.562, 10.782], [8.484, 7.331, 13.002], [9.352, 4.511, 7.577], [2.787, 3.875, 6.273], [9.626, 6.369, 12.377], [4.206, 8.718, 5.793], [1.041, 5.149, 18.926], [10.325, 9.652, 9.327], [6.82, 9.099, 17.789], [9.252, 7.78, 17.723], [6.137, 7.33, 14.143], [7.197, 1.58, 5.634], [6.425, 6.163, 11.878], [3.572, 3.408, 9.341], [3.825, 2.476, 13.175], [8.646, 0.603, 7.627], [3.535, 3.934, 10.892], [1.56, 3.396, 7.221], [2.054, 3.38, 8.766], [3.775, 7.394, 9.739], [1.868, 2.022, 11.557], [1.511, 7.85, 11.493], [5.332, 9.625, 11.244], [2.305, 7.053, 10.302], [7.62, 7.162, 7.932], [9.89, 1.242, 5.391], [4.726, 0.668, 8.717], [6.308, 5.91, 10.299], [4.977, 0.893, 15.009], [8.622, 8.436, 7.929], [8.689, 2.255, 12.734], [7.19, 6.993, 9.473], [3.951, 1.835, 9.548], [1.469, 8.575, 16.055], [9.582, 4.357, 9.173], [0.354, 4.46, 6.942], [5.624, 10.346, 9.792], [4.675, 0.869, 5.457], [4.265, 4.461, 6.626], [8.325, 2.735, 11.213], [3.661, 10.243, 6.062], [1.88, 4.319, 12.925], [8.454, 5.859, 7.348], [2.043, 7.639, 13.018], [5.608, 1.663, 7.794], [4.811, 0.156, 12.372], [6.298, 7.531, 7.045], [7.536, 5.401, 19.531], [6.603, 1.676, 23.607], [4.42, 6.94, 17.965], [5.165, 1.675, 22.081], [2.226, 3.77, 16.229], [10.421, 5.17, 22.077], [6.278, 10.424, 21.794], [9.048, 5.169, 23.545], [3.752, 6.93, 21.602], [10.415, 1.674, 22.078], [7.138, 6.627, 17.011], [5.163, 8.676, 22.087], [3.75, 10.428, 21.598], [7.751, 10.423, 23.179], [9.01, 3.414, 21.594], [3.316, 6.784, 19.524], [7.753, 6.922, 23.179], [7.754, 3.419, 23.177], [10.378, 10.316, 14.559], [4.016, 7.636, 14.99], [3.792, 8.68, 23.559], [0.861, 8.706, 18.186], [0.948, 3.898, 17.87], [9.004, 6.924, 21.594], [3.736, 0.11, 19.164], [8.779, 10.445, 19.556], [1.351, 8.675, 23.606], [10.175, 1.556, 19.958], [2.501, 6.924, 23.183], [7.734, 3.389, 19.2], [6.286, 3.423, 21.786], [2.35, 4.912, 19.833], [8.706, 3.516, 17.5], [4.061, 3.42, 19.445], [1.037, 3.422, 21.786], [6.609, 5.17, 23.607], [9.306, 2.903, 15.725], [8.055, 8.813, 15.503], [0.568, 1.887, 16.332], [2.502, 3.422, 23.18], [7.561, 1.405, 19.402], [1.969, 10.48, 17.719], [1.03, 6.924, 21.793], [5.221, 9.066, 19.679], [1.028, 10.425, 21.792], [8.739, 6.89, 19.56], [2.498, 10.426, 23.183], [9.044, 8.674, 23.549], [3.668, 4.21, 17.534], [1.527, 0.132, 15.55], [3.794, 1.675, 23.555], [3.759, 3.421, 21.598], [5.548, 5.458, 17.422], [6.278, 6.925, 21.795], [1.357, 5.172, 23.606], [10.415, 8.675, 22.079], [5.17, 5.172, 22.082], [2.573, 8.74, 19.389], [5.956, 3.587, 18.365], [10.205, 5.33, 19.816], [9.0, 10.425, 21.592], [10.244, 8.591, 19.956], [4.895, 1.629, 19.997], [6.604, 8.674, 23.609], [2.548, 1.918, 19.238], [8.398, 1.169, 15.848], [1.351, 1.678, 23.608], [10.059, 10.38, 18.004], [0.804, 1.605, 18.349], [4.815, 5.274, 19.985], [3.797, 5.173, 23.551], [9.044, 1.669, 23.552], [2.282, 7.319, 14.832], [10.346, 2.263, 12.742], [4.557, 0.594, 17.389], [1.389, 9.429, 11.113], [6.976, 4.482, 9.921], [0.011, 5.703, 13.565], [5.112, 6.802, 14.87], [4.288, 1.143, 16.186], [0.581, 1.673, 11.766], [0.413, 10.116, 10.448], [10.464, 0.799, 10.932], [1.42, 6.632, 18.329], [7.551, 8.626, 19.912], [8.601, 10.379, 14.663], [2.706, 0.149, 13.996], [6.444, 8.906, 19.103], [5.163, 5.593, 15.484], [0.011, 7.266, 11.398], [3.095, 1.898, 16.025], [0.813, 4.606, 13.754], [0.557, 3.837, 14.87]]}, "structure_after_r2SCAN": {"cell_angstrom": [10.5, 10.5, 29.0], "elements": "Si O O Si Si Si Si O O Si Si O Si O O O O O O Si O O Si O O O O Si O Si O Si O O O O O O Si O O O Si O Si O Si Si O Si O Si Si O O Si O O O O O O O Si O Si O O O O O O O O O Hf Hf Hf O O O Hf O Hf O Hf O Hf Hf Hf O O O Hf O O Hf Hf O O Hf Hf O O O Hf O O Hf O O Hf O O O O O Hf Hf O O Hf O O Hf O O Hf Hf O O O O O O O O O O O Hf O O O Ti O O O O O B B B B O O O Ti O B O O O B O", "tags": "000110000011010101110110011001011111011101001111100011011110010010101010121212222212222122112112112121211122111211212122112212222111211211211122111111111111111111111", "positions_angstrom": [[0.76, 0.581, 6.084], [4.452, 4.374, 8.25], [8.65, 3.185, 6.973], [2.855, 3.349, 12.089], [8.515, 4.234, 10.408], [4.683, 7.5, 6.784], [5.706, 1.906, 6.177], [0.191, 9.733, 6.791], [2.17, 0.05, 5.432], [8.631, 1.666, 6.384], [6.968, 7.593, 12.675], [4.791, 6.201, 9.95], [9.533, 9.768, 7.934], [2.494, 5.865, 15.239], [4.379, 6.017, 6.171], [9.028, 5.322, 11.468], [1.183, 1.844, 7.01], [8.147, 0.935, 13.047], [8.464, 3.445, 13.92], [8.064, 8.571, 16.931], [5.341, 3.475, 5.912], [6.689, 8.928, 11.789], [4.217, 1.079, 13.488], [3.704, 10.429, 7.687], [3.813, 7.754, 8.14], [4.266, 8.627, 10.772], [8.551, 7.461, 12.948], [9.352, 4.511, 7.577], [2.787, 3.875, 6.273], [9.682, 6.511, 12.303], [4.206, 8.718, 5.793], [1.166, 5.423, 18.731], [10.311, 9.713, 9.334], [7.298, 9.795, 17.827], [9.536, 8.129, 17.545], [6.218, 7.663, 14.061], [7.197, 1.58, 5.634], [6.442, 6.281, 11.9], [3.583, 3.407, 9.314], [3.939, 2.642, 13.072], [8.646, 0.603, 7.627], [3.59, 4.022, 10.818], [1.56, 3.396, 7.221], [2.054, 3.38, 8.766], [3.81, 7.449, 9.741], [1.923, 2.149, 11.542], [1.575, 8.006, 11.45], [5.406, 9.699, 11.182], [2.333, 7.146, 10.29], [7.62, 7.162, 7.932], [9.89, 1.242, 5.391], [4.726, 0.668, 8.717], [6.319, 5.976, 10.328], [5.126, 1.084, 14.861], [8.622, 8.436, 7.929], [8.752, 2.402, 12.708], [7.21, 7.027, 9.479], [3.953, 1.833, 9.554], [1.616, 8.807, 15.933], [9.582, 4.357, 9.173], [0.354, 4.46, 6.942], [5.689, 10.363, 9.72], [4.675, 0.869, 5.457], [4.265, 4.461, 6.626], [8.378, 2.836, 11.196], [3.661, 10.243, 6.062], [1.962, 4.486, 12.832], [8.454, 5.859, 7.348], [2.176, 7.833, 12.953], [5.608, 1.663, 7.794], [4.912, 0.283, 12.269], [6.298, 7.531, 7.045], [7.626, 5.624, 19.428], [6.752, 1.97, 23.412], [4.534, 7.289, 17.898], [5.314, 1.969, 21.886], [2.486, 4.064, 16.094], [10.57, 5.464, 21.882], [6.426, 10.718, 21.6], [9.197, 5.463, 23.35], [3.9, 7.224, 21.407], [10.564, 1.969, 21.883], [7.321, 7.263, 17.541], [5.312, 8.97, 21.892], [3.898, 10.722, 21.404], [7.9, 10.718, 22.984], [9.159, 3.709, 21.399], [3.376, 7.072, 19.381], [7.902, 7.217, 22.985], [7.903, 3.714, 22.982], [10.482, 10.453, 14.427], [4.206, 7.896, 15.092], [3.941, 8.974, 23.364], [1.025, 8.997, 18.046], [1.129, 4.172, 17.67], [9.152, 7.219, 21.4], [3.881, 0.385, 18.984], [8.928, 10.723, 19.359], [1.5, 8.969, 23.411], [10.308, 1.879, 19.756], [2.65, 7.219, 22.989], [7.945, 3.612, 19.155], [6.435, 3.717, 21.591], [2.45, 5.181, 19.675], [8.908, 3.714, 17.428], [4.203, 3.665, 19.272], [1.186, 3.717, 21.591], [6.758, 5.465, 23.412], [9.464, 3.136, 15.626], [8.085, 9.027, 15.423], [0.7, 2.078, 16.154], [2.651, 3.717, 22.986], [7.685, 1.675, 19.41], [2.144, 10.759, 17.557], [1.179, 7.219, 21.598], [5.42, 9.436, 19.46], [1.177, 10.72, 21.598], [8.798, 7.164, 19.339], [2.647, 10.72, 22.988], [9.193, 8.969, 23.355], [3.879, 4.545, 17.406], [1.622, 0.34, 15.413], [3.942, 1.969, 23.361], [3.908, 3.715, 21.403], [5.813, 5.826, 17.688], [6.427, 7.22, 21.601], [1.506, 5.466, 23.412], [10.564, 8.97, 21.884], [5.318, 5.466, 21.888], [2.71, 9.033, 19.279], [6.14, 3.819, 18.332], [10.308, 5.617, 19.591], [9.149, 10.72, 21.398], [10.371, 8.893, 19.784], [5.028, 1.89, 19.823], [6.753, 8.968, 23.414], [2.701, 2.208, 19.044], [8.585, 1.376, 15.753], [1.5, 1.972, 23.413], [10.243, 10.677, 17.831], [0.956, 1.902, 18.162], [4.943, 5.579, 19.772], [3.946, 5.468, 23.356], [9.192, 1.964, 23.357], [2.5, 7.587, 14.759], [10.407, 2.365, 12.726], [4.741, 0.858, 17.237], [1.464, 9.578, 11.047], [6.971, 4.543, 9.964], [0.088, 5.862, 13.47], [5.367, 7.146, 14.978], [4.457, 1.396, 16.036], [0.636, 1.794, 11.722], [0.45, 10.235, 10.399], [10.526, 0.938, 10.864], [1.554, 6.907, 18.144], [7.689, 8.886, 19.87], [8.709, 10.575, 14.578], [2.829, 0.338, 13.896], [6.685, 9.336, 19.029], [5.656, 6.054, 15.713], [0.068, 7.442, 11.365], [3.298, 2.192, 15.889], [0.923, 4.806, 13.678], [0.709, 4.092, 14.83]]}, "run_times": ["melt and quench of 2 cells with the learned potential PET-MAD, 64 runs (165 atoms): 2,406 to 5,073 s each on 4 vCPUs (AMD EPYC, Intel Xeon).", "r²SCAN relaxation, 128 runs (165 atoms): 118 to 1,093 s each on 16 vCPUs (AMD EPYC, Intel Xeon).", "HSE06 single point, 4 runs (165 atoms): 463 to 652 s each on 16 vCPUs (AMD EPYC, Intel Xeon)."]}